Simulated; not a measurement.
{"formula": "MnPd7As2Te2", "space_group": "I4/mmm", "property": "electric field gradients and quadrupole couplings", "method": {"name": "r²SCAN", "program": "dft", "known_error": "In our tests on 74 crystals, none a known magnet or with a U, 83 quadrupole couplings lay typically 10% from the measured ones, but small ones can be far off, and in four salts with nearly degenerate d orbitals Fe's Mössbauer splittings were mostly 1.6 to 3 times too large."}, "notes": ["The gradients are for atoms at rest. Vzz is the tensor's principal value of largest size. A coupling is the size of eQVzz/h, for the isotope's tabulated quadrupole moment Q (Stone, IAEA, INDC(NDS)-0833, 2021). A site's number counts its element's sites in the structure's order.", "Spin–orbit coupling is left out, which can move the gradients at and beside Te. In our tests it moved some heavy elements' by next to nothing, and Bi's in Bi₂Se₃ by over half.", "The gradients are those of the magnetic state, whose order, uneven filling of the orbitals or slight distortion can give a site a gradient or an asymmetry that the structure's symmetry forbids. Where it makes a site's atoms differ, the largest is given. An NQR line leaves out the hyperfine field of that order, which would split it.", "The remaining notes are on the crystal's structure and ground state.", "r²SCAN can give a metal moments that are too large, or that the real one lacks, and can choose the wrong order."], "caution": "Some of these results are doubtful; see the notes after them.", "values": {"sites": {"Mn": {"Vzz_1e21_V_per_m2": null}, "Pd1": {"Vzz_1e21_V_per_m2": null}, "Pd2": {"Vzz_1e21_V_per_m2": null}, "Pd3": {"Vzz_1e21_V_per_m2": null}, "As": {"Vzz_1e21_V_per_m2": -8.36, "asymmetry": 0.0, "Vzz_axis": "along c (towards a neighbouring Pd)", "isotope": "75As", "quadrupole_coupling_size_MHz": 62.9, "highest_NQR_line_MHz": 31.4}, "Te": {"Vzz_1e21_V_per_m2": -14.3, "asymmetry": 0.0}}}, "structure": {"cell": {"a": 3.934, "c": 29.289}, "sites": [["Mn", "2a", 0, 0, 0], ["Pd", "2b", 0, 0, 0.5], ["Pd", "4e", 0, 0, 0.2997], ["Pd", "8g", 0, 0.5, 0.0676], ["As", "4e", 0, 0, 0.3829], ["Te", "4e", 0, 0, 0.2073]], "relaxed_in": "r²SCAN", "starting_structure": "a calculated one from the Alexandria database"}, "ground_state": {"method": "r²SCAN", "program": "dft", "energy_above_hull_meV_per_atom": 45, "magnetic_order": "ferromagnetic", "kind_of_order_is_decided_in_this_method": false}, "notes_on_the_results": {"notes": ["In 10²¹ V/m², Vzz comes out as −0.17 (asymmetry 0.00) at Mn. That isn't given as a value, since it changes much with the k-points.", "In 10²¹ V/m², Vzz comes out as −4.51 (asymmetry 0.00) at Pd1, −2.7 (asymmetry 0.00) at Pd2 and +2.28 (asymmetry 0.29) at Pd3. That isn't given as a value, since it's what is left of large parts that cancel, on which our codes have disagreed.", "By Löwdin's projections, As's p orbital along the axis of Vzz holds 1.22 electrons, and the two across it 1.10 each on average. These counts move charge from anions to cations, so they compare only between sites with like neighbours, and to about 0.03 electron. In our tests an imbalance of under 0.2 electron followed the gradient poorly.", "At Te, a coarser mesh of k-points may change the gradient by up to a quarter, or by 0.04 × 10²¹ V/m² where it is small.", "The remaining notes are on the crystal's structure and ground state.", "The magnetic order is undecided, since the lowest states are too close to rank with confidence."]}, "run_times": {"this_property": ["r²SCAN single point with electric field gradients, 2 runs (12 atoms, spin-polarised): 32 s (400 k-points) and 57 s (1,024 k-points) on 16 vCPUs (AMD EPYC).", "r²SCAN single point (12 atoms, 400 k-points, spin-polarised): 34 s on 16 vCPUs (AMD EPYC).", "Together these used 33 vCPU-minutes."]}}